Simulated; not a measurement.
{"formula": "BeSe", "space_group": "F-43m", "property": "Seebeck coefficient against doping and temperature", "of": {"carriers": "holes"}, "method": {"name": "Boltzmann equation at a constant relaxation time, on r²SCAN's bands with spin–orbit coupling", "program": "The DFT code and BoltzTraP2 26.3.1", "known_error": "In our only tests with gaps over 1 eV in r²SCAN, on three oxides and TiCoSb, whose gaps reach 2.2 eV, it fell short of all 14 measured coefficients, typically by a third."}, "notes": ["BoltzTraP2 interpolated the bands from 144 k-points that symmetry leaves distinct, and misses further points near the edges by about 1 meV.", "Each mass is that of one parabolic band with as many holes and the same conductivity or Seebeck coefficient.", "While one sign of carrier conducts, the coefficient depends on how the relaxation time changes with energy, and not on its length. The second set of values has scattering in proportion to the density of states, which in doped crystals missed measurements by more, nearly always falling short, and sometimes had the wrong sign.", "Doping only moves the Fermi level in the static crystal's bands, which is crude at 10²¹ per cm³. Phonon drag and polarons are left out, and whether the crystal can be so doped or so heated isn't calculated.", "The remaining notes are on the crystal's structure and ground state.", "The gap in r²SCAN is typically 20 to 30% too narrow, by our tests."], "caution": "Some of these results are doubtful; see the notes after them.", "structure": {"cell": {"a": 5.163}, "sites": [["Be", "4a", 0, 0, 0], ["Se", "4c", 0.25, 0.25, 0.25]], "relaxed_in": "r²SCAN", "starting_structure": "a calculated one from the Materials Project"}, "values": {"net_doping_per_cm3": [1e+18, 1e+19, 1e+20, 1e+21], "seebeck_coefficient_microvolt_per_K": {"300 K": [490, 295, 126, 43], "600 K": [594, 397, 212, 84], "900 K": [661, 464, 273, 122]}, "seebeck_coefficient_with_scattering_by_density_of_states_microvolt_per_K": {"300 K": [429, 237, 79, 19], "600 K": [526, 329, 147, 40], "900 K": [586, 388, 199, 64]}, "conductivity_over_relaxation_time_1e18_per_ohm_m_s": {"300 K": [0.048, 0.48, 4.5, 37], "600 K": [0.044, 0.44, 4.3, 37], "900 K": [0.041, 0.41, 4.0, 37]}, "fermi_level_below_the_valence_band_top_eV": {"300 K": [-0.08, -0.02, 0.07, 0.29], "600 K": [-0.22, -0.1, 0.04, 0.28], "900 K": [-0.39, -0.21, -0.02, 0.26]}, "conductivity_mass_in_electron_masses": {"300 K": [0.58, 0.59, 0.62, 0.75], "600 K": [0.64, 0.64, 0.66, 0.76], "900 K": [0.68, 0.68, 0.7, 0.77]}, "seebeck_mass_in_electron_masses": {"300 K": [0.97, 0.98, 1.0, 1.4], "600 K": [1.1, 1.1, 1.1, 1.5], "900 K": [1.2, 1.2, 1.3, 1.5]}, "highest_power_factor_over_relaxation_time_1e10_W_per_m_K2_s": {"300 K": 7.3, "600 K": 26, "900 K": 54}, "doping_at_that_power_factor_per_cm3": {"300 K": 1e+20, "600 K": 1e+21, "900 K": 1e+21}, "seebeck_coefficient_at_that_power_factor_microvolt_per_K": {"300 K": 112, "600 K": 84, "900 K": 122}, "with_a_coefficient_of_at_least_100_microvolt_per_K": {"highest_power_factor_over_relaxation_time_1e10_W_per_m_K2_s": {"600 K": 26}, "doping_at_that_power_factor_per_cm3": {"600 K": 7e+20}, "seebeck_coefficient_at_that_power_factor_microvolt_per_K": {"600 K": 101}}, "gap_of_these_bands_eV": 2.98}, "ground_state": {"method": "r²SCAN", "program": "dft", "energy_above_hull_meV_per_atom": 0, "magnetic_order": "none"}, "notes_on_the_results": {"notes": ["The bands have a gap of 2.98 eV, against a gap of 3.13 eV without spin–orbit coupling.", "Within 0.3 eV of their top, the valence bands have maxima at Γ (one valley, shared by 2 bands).", "The highest power factor is sought among the dopings of 10¹⁷ to 10²¹ per cm³ that give the coefficient the carriers' own sign, and leave the Fermi level within 0.5 eV of the gap. At 600 and 900 K it is still rising at one of those limits. At 600 K its coefficient is under 100 μV/K in size, so the carriers' own conduction of heat would leave a poor thermoelectric."]}, "run_times": {"this_property": ["r²SCAN+SOC single point with band energies, 3 runs (2 atoms, 7×7×7 k-mesh): from 6 s (bands at 47 k-points) to 9 s (bands at 79 k-points) on 4 vCPUs (AMD EPYC), summing to 22 s.", "BoltzTraP2, band interpolation and Boltzmann transport (2 atoms, 8 bands, 144 irreducible k-points): 13 s on 4 vCPUs (Intel Xeon).", "BoltzTraP2, band interpolation and search for valleys (2 atoms, 8 bands, 144 irreducible k-points): 8 s on 4 vCPUs (Intel Xeon).", "Together these used 2.9 vCPU-minutes."]}}